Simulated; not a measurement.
{"formula": "Sr2RhGa", "space_group": "R3m", "property": "plasma frequency and Fermi velocity", "method": {"name": "r²SCAN+rVV10", "program": "The DFT code and BoltzTraP2 26.3.1", "known_error": "In our tests on 28 metals, its plasma frequencies missed the measured ones by 13% in the median and were mostly too high, most of all in the magnets Fe and FeSn, at 1.7 and 2.6 times the measured."}, "notes": ["BoltzTraP2 interpolated the bands from 438 irreducible k-points. The sums over the Fermi surface are at 300 K, without spin–orbit coupling. The plasma frequency is Drude's, unscreened. All electrons are taken to have one mean free path λ, which isn't calculated. Correlations that make electrons heavier are left out."], "structure": {"cell": {"a": 4.282, "c": 24.484}, "sites": [["Sr", "3a", 0, 0, 0], ["Sr", "3a", 0, 0, 0.1721], ["Rh", "3a", 0, 0, 0.4191], ["Ga", "3a", 0, 0, 0.7528]], "relaxed_in": "r²SCAN+rVV10", "starting_structure": "a calculated one from the Alexandria database"}, "values": {"plasma_frequency_eV": 3.75, "rms_fermi_velocity_1e5_m_per_s": 5.2, "resistivity_times_mean_free_path_1e-16_ohm_m2": 19.0, "lowest_plasma_frequency_eV": 3.03, "highest_plasma_frequency_eV": 4.07, "resistivity_times_mean_free_path_along_best_axis_1e-16_ohm_m2": 17.1, "resistivity_times_mean_free_path_along_worst_axis_1e-16_ohm_m2": 24.4}, "ground_state": {"method": "r²SCAN+rVV10", "program": "dft", "energy_above_hull_meV_per_atom": 17, "magnetic_order": "none"}, "notes_on_the_results": {"notes": ["The plasma frequency is 4.07 eV in the ab plane and 3.03 along c, with a root mean square of 3.75. On their own k-mesh, these sums have 0.65 states per eV and atom at the Fermi level.", "The resistivity times λ is 17.1 × 10⁻¹⁶ Ω m² in the ab plane and 24.4 along c, with a harmonic mean of 19.0."]}, "run_times": {"this_property": ["r²SCAN+rVV10 single point with band energies, 2 runs (4 atoms, 392 k-points): 12 s (bands at 66 k-points) and 20 s (bands at 169 k-points) on 4 vCPUs (AMD EPYC).", "r²SCAN+rVV10 single point with band energies, 3 runs (4 atoms, 392 k-points): from 11 s (bands at 320 k-points) to 13 s (bands at 438 k-points) on 16 vCPUs (AMD EPYC), summing to 35 s.", "BoltzTraP2, band interpolation and Boltzmann transport, 3 runs (4 atoms, 3 bands): from 4 s (66 irreducible k-points) to 6 s (438 irreducible k-points) on 4 vCPUs (AMD EPYC), summing to 15 s.", "Together these used 12 vCPU-minutes."]}}